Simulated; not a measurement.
{"formula": "SrGe2", "space_group": "Pnma", "property": "elastic stiffness", "method": {"name": "r²SCAN, from the stresses under strains of about 1% with the atoms relaxed, at 0 K", "program": "dft", "known_error": "In our tests of r²SCAN on semiconductors and insulators without moments, the bulk modulus was typically 6% from the measured one (167 crystals), and the shear modulus 4%, mostly too high (57)."}, "notes": ["The constants are the independent ones, in Voigt's notation, with x along a and y in the plane of a and b.", "The first three moduli are a polycrystal's, as Hill's means of Reuss's and Voigt's bounds, and they give the sound speeds and the Debye temperature. The hydrostatic bulk modulus is a single crystal's, in the limit of zero pressure. The minimum conductivity is Cahill's estimate of what vibrations alone would carry in the same solid fully disordered, at high temperature, and isn't the crystal's.", "An elastically stable crystal can still have unstable vibrations.", "The remaining notes are on the crystal's structure and ground state.", "A real form can lie above another if it is made at high pressure or temperature. DFT can also misrank two forms, as r²SCAN puts rutile above anatase, and hcp Co above bcc."], "values": {"bulk_modulus_GPa": 36.4, "shear_modulus_GPa": 22.2, "young_modulus_GPa": 55.4, "poisson_ratio": 0.25, "elastically_stable": true, "elastic_constants_GPa": {"C11": 48.2, "C12": 24.8, "C13": 27.0, "C22": 72.0, "C23": 20.2, "C33": 65.9, "C44": 23.6, "C55": 27.7, "C66": 25.9}, "density_g_per_cm3": 4.76, "hydrostatic_bulk_modulus_GPa": 36.1, "bulk_modulus_bounds_GPa": [36.1, 36.7], "shear_modulus_bounds_GPa": [21.4, 23.0], "universal_anisotropy_index": 0.39, "bulk_over_shear_modulus": 1.64, "young_moduli_along_x_y_z_GPa": [33.0, 58.5, 50.1], "linear_compressibilities_along_x_y_z_per_TPa": [12.6, 7.37, 7.75], "longitudinal_sound_speed_km_per_s": 3.73, "transverse_sound_speed_km_per_s": 2.16, "mean_sound_speed_km_per_s": 2.4, "debye_temperature_K": 238, "minimum_lattice_thermal_conductivity_W_per_m_K": 0.5}, "structure": {"cell": {"a": 8.783, "b": 6.586, "c": 11.247}, "sites": [["Sr", "4c", 0.0139, 0.25, 0.1964], ["Sr", "4c", 0.3489, 0.25, 0.9063], ["Ge", "4c", 0.199, 0.25, 0.4538], ["Ge", "4c", 0.436, 0.25, 0.5892], ["Ge", "8d", 0.1966, 0.0573, 0.6485]], "relaxed_in": "r²SCAN", "starting_structure": "a calculated one from the Materials Project"}, "ground_state": {"method": "r²SCAN", "program": "dft", "energy_above_hull_meV_per_atom": 16, "magnetic_order": "none"}, "notes_on_the_results": {"notes": ["The remaining notes are on the crystal's structure and ground state.", "The crystal lies 16 meV per atom above another structure of this formula, a measured one (COD 7221212) in space group P-3m1.", "At its size, the gap in r²SCAN is typically 20 to 40% too narrow, by our tests, and can be under half the real one."]}, "run_times": {"this_property": ["r²SCAN relaxation in a fixed cell for the elastic constants, 3 runs (24 atoms, 90 k-points, 5 steps): 60 to 75 s each on 16 vCPUs (AMD EPYC), summing to 3.5 min.", "r²SCAN relaxation in a fixed cell for the elastic constants, 4 runs (24 atoms, 90 k-points): from 75 s (3 steps) to 2.7 min (5 steps) on 4 vCPUs, summing to 8.2 min.", "Together these used 88 vCPU-minutes."]}}